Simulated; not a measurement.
{"material": "Ni₂B on GaAs(110)", "family": "metallic compounds on III–V and II–VI semiconductors", "design": {"semiconductor": "GaAs", "face": "(110)", "contact": "Ni2B"}, "name": "Ni₂B on GaAs(110)", "semiconductor": "GaAs", "semiconductor_face": "(110)", "contact": "Ni2B", "contact_structure": "relaxed from COD 1511265", "contact_space_group": "I4/mcm", "spin": "none, so any magnetic order is left out", "terminating_element": null, "segregated_element": null, "method": "Periodic cells of alternating semiconductor and contact, each with two interfaces and its own orientation of the contact, which takes the strain. The learned potential PET-MAD chose each cell's endings and arrangement. Our DFT code then relaxed all but the semiconductor's middle in r²SCAN (PAW, 480 eV). A barrier joins r²SCAN's Fermi level to the bulk's HSE06 band edges through the electrostatic potential in that middle, with spin–orbit coupling in the valence edge. It and the interface energy are means of the cell's two interfaces. The interface energy is against the bulk semiconductor and the strained contact, whose strain energy is the learned potential's, at the chemical potentials given, which are in the middle of any range that is left free, and against the pure element for any added atoms. That with no reservoir has each cell at the potentials that favour it least, of those that the two crystals allow. A relaxation has settled once its forces are under 0.12 eV/Å and the next step promises under 0.03 eV, or once they are under 0.35 eV/Å and two steps have gained under 0.03 eV.", "check_against_measurements": {"summary": "This method failed its comparison with measurements on such contacts. Against 47 published barriers of cleanly laid contacts on III–V crystals, nearly all pure metals and two on an antimony-covered face, it was 0.30 eV off (root mean square), and 0.19 eV too low on average. The difference between two contacts on one crystal was 0.22 eV off, which is worse than the 0.17 eV of predicting none, though the difference between two semiconductors under one metal did beat that. These compounds, the ordered alloys and interface energies are unchecked. So these values are this method's, and aren't known to be a real contact's.", "properties": {}}, "notes": ["arsenic's chemical potential is against its layers as r²SCAN relaxed them, which lie much further apart than in grey arsenic", "every interface is clean and at 0 K; the search lets the outer 3 to 4 Å of each crystal mix, which for a reactive metal can take up most or all of the contact, as that may be only 11 Å thick", "the search is short and can miss the lowest arrangement, and the barriers have no image lowering or band bending", "the k-mesh is shifted to leave out the zone's centre, so states at a band's very edge aren't sampled; a negative barrier means that the Fermi level lies in the band, and its size is rough", "VASP supplied the band edges' small steps from the k-mesh to the true extrema, and the spin–orbit shift"], "electron_barrier_eV": 0.51, "hole_barrier_eV": 0.71, "hse06_band_gap_eV": 1.23, "interface_energy_J_per_m2": 1.28, "interface_energy_with_no_reservoir_J_per_m2": 1.4, "values_are": "means over the cells", "cells_without_a_result": 0, "barrier_standard_error_eV": 0.1, "barrier_standard_error_is": "from the 0.14 eV by which such a contact's cells usually scatter", "chemical_potentials_against_the_elements_eV": {"Ga": -0.45, "As": -0.45, "Ni": -0.22, "B": -0.43}, "cells": [{"contact_face": "(101)", "contact_strains_percent": [4.7, -2.9], "area_angstrom2": 113.7, "formula": "As65B50Ga65Ni112", "electron_barrier_eV": 0.56, "hole_barrier_eV": 0.67, "interface_energy_J_per_m2": 1.36, "rough_electron_barriers_at_the_semiconductors_upper_and_lower_faces_from_the_field_in_its_middle_eV": [0.63, 0.49], "k_mesh": [4, 2, 1], "largest_force_eV_per_angstrom": 0.044, "relaxation_settled": true, "thickest_mixed_layer_angstrom": 0.0, "contact_atoms": 162, "contact_atoms_over_3.6_angstrom_from_the_semiconductors": 95, "structure_from_the_learned_potential": {"lattice_angstrom": [[-8.019, 5.671, 0.0], [-4.01, -11.341, 0.0], [0.238, -4.069, 38.487]], "species": ["Ni", "Ni", "Ni", "Ni", "Ni", "Ni", "Ni", "Ni", "Ni", "Ni", "Ni", "Ni", "Ni", "Ni", "B", "B", "B", "B", "B", "B", "B", "Ni", "Ni", "Ni", "Ni", "Ni", "Ni", "Ni", "B", "Ni", "B", "B", "Ni", "B", "B", "Ni", "Ni", "Ni", "Ni", "Ni", "Ni", "Ni", "Ni", "Ni", "Ni", "Ni", "Ni", "Ga", "As", "As", "Ga", "Ga", "As", "As", "Ga", "As", "Ga", "As", "As", "As", "As", "Ga", "Ga", "Ga", "Ga", "As", "Ga", "Ga", "Ga", "Ga", "Ga", "As", "Ga", "As", "As", "As", "As", "Ga", "As", "Ga", "As", "Ga", "As", "Ga", "As", "Ga", "As", "Ga", "As", "Ga", "As", "Ga", "As", "Ga", "As", "Ga", "As", "Ga", "As", "Ga", "As", "Ga", "As", "Ga", "As", "Ga", "As", "Ga", "As", "Ga", "As", "Ga", "As", "Ga", "As", "Ga", "As", "Ga", "As", "Ga", "As", "Ga", "As", "Ga", "As", "Ga", "As", "Ga", "As", "Ga", "As", "Ga", "As", "Ga", "As", "Ga", "As", "Ga", "As", "Ga", "As", "Ga", "As", "Ga", "As", "Ga", "As", "As", "As", "As", "As", "Ga", "Ga", "As", "Ga", "Ga", "Ga", "Ga", "Ga", "As", "Ga", "Ga", "Ga", "As", "As", "As", "As", "As", "Ga", "As", "As", "As", "Ga", "Ga", "Ga", "Ga", "As", "Ni", "Ni", "Ni", "Ni", "Ni", "Ni", "Ni", "Ni", "Ni", "B", "Ni", "B", "Ni", "B", "Ni", "Ni", "Ni", "Ni", "Ni", "Ni", "Ni", "Ni", "Ni", "Ni", "B", "B", "B", "B", "B", "B", "B", "Ni", "Ni", "Ni", "Ni", "Ni", "Ni", "Ni", "Ni", "Ni", "Ni", "Ni", "Ni", "Ni", "Ni", "B", "B", "B", "B", "B", "B", "B", "Ni", "Ni", "Ni", "Ni", "Ni", "Ni", "Ni", "Ni", "Ni", "Ni", "Ni", "Ni", "Ni", "Ni", "B", "B", "B", "B", "B", "B", "B", "Ni", "Ni", "Ni", "Ni", "Ni", "Ni", "Ni", "Ni", "Ni", "Ni", "Ni", "Ni", "Ni", "Ni", "B", "B", "B", "B", "B", "B", "B", "Ni", "Ni", "Ni", "Ni", "Ni", "Ni", "Ni", "Ni", "Ni", "Ni", "Ni", "Ni", "Ni", "Ni", "B", "B", "B", "B", "B", "B", "B"], "cartesian_positions_angstrom": [[-6.317, -9.075, -16.669], [-6.328, 3.081, -16.642], [-10.31, -4.226, -16.638], [-2.317, -1.815, -16.604], [-6.281, -4.998, -16.608], [-6.334, -1.029, -16.598], [-2.27, -5.828, -16.583], [-2.963, -7.868, -15.648], [-2.911, 0.257, -15.64], [-6.931, 1.045, -15.625], [-6.912, -7.034, -15.642], [-6.939, 5.115, -15.584], [-2.884, -3.824, -15.483], [-6.903, -3.03, -15.444], [-9.073, -7.126, -15.338], [-5.073, 0.124, -15.34], [-9.061, -3.086, -15.303], [-5.028, -3.878, -15.291], [-1.064, -0.656, -15.29], [-5.069, -7.931, -15.31], [-9.044, 0.975, -15.254], [-4.528, 2.233, -15.082], [-8.45, -5.075, -15.064], [-4.462, -1.822, -15.028], [-4.498, -9.914, -15.063], [-8.527, 3.045, -15.02], [-4.45, -5.872, -15.026], [-8.451, -1.037, -14.984], [-9.973, -2.094, -13.977], [-6.386, 3.193, -13.843], [-5.907, 1.132, -13.908], [-1.914, 0.372, -13.895], [-6.413, -8.955, -13.938], [-9.89, -6.168, -13.87], [-5.921, -7.007, -13.857], [-10.393, -4.19, -13.89], [-2.33, -1.584, -13.764], [-2.277, -5.742, -13.739], [-6.35, -5.022, -13.76], [-6.281, -0.837, -13.675], [-4.022, 0.346, -13.54], [-8.025, -7.138, -13.522], [-7.956, 1.129, -13.486], [-8.05, 5.228, -13.434], [-4.15, -3.715, -13.412], [-3.974, -7.876, -13.438], [-8.242, -2.997, -13.317], [-2.013, -3.672, -12.44], [-8.406, -5.177, -12.483], [-4.409, -5.828, -12.454], [-4.867, -9.755, -12.318], [-4.687, 2.299, -12.302], [-7.975, 3.374, -12.159], [-8.29, -0.853, -12.326], [-6.168, -3.102, -12.223], [-4.209, -1.519, -12.266], [-10.319, -2.92, -11.85], [-5.88, 1.416, -10.155], [-1.947, 1.235, -10.099], [-2.059, -4.226, -10.008], [-6.092, -4.034, -9.926], [-4.003, -0.147, -10.063], [-8.019, 0.116, -10.005], [-4.133, -5.494, -9.932], [-8.091, -5.391, -9.891], [-10.204, -4.207, -9.799], [0.018, -0.241, -10.122], [-5.948, 2.754, -8.076], [-6.008, -8.581, -8.097], [-1.976, -2.84, -7.997], [-6.021, -2.738, -7.908], [-8.003, -7.101, -8.11], [-10.076, -2.72, -7.905], [-4.089, -7.064, -8.054], [-8.027, -1.366, -8.036], [-3.971, -1.437, -7.992], [-7.952, 4.165, -8.027], [-4.01, 0.0, -6.015], [-6.015, -4.253, -6.015], [-8.019, -5.671, -6.015], [-6.015, 1.418, -6.015], [-4.01, -11.341, -6.015], [-2.005, -4.253, -6.015], [-4.01, -5.671, -6.015], [-2.005, 1.418, -6.015], [-8.019, 0.0, -6.015], [-10.024, -4.253, -6.015], [-6.015, -8.506, -4.01], [-4.01, -1.418, -4.01], [-6.015, -2.835, -4.01], [-8.019, -7.088, -4.01], [-10.024, -2.835, -4.01], [-8.019, 4.253, -4.01], [-2.005, -2.835, -4.01], [-4.01, -7.088, -4.01], [-6.015, 2.835, -4.01], [-8.019, -1.418, -4.01], [-4.01, -5.671, -2.005], [-2.005, 1.418, -2.005], [-4.01, 0.0, -2.005], [-6.015, -4.253, -2.005], [-8.019, 0.0, -2.005], [-10.024, -4.253, -2.005], [0.0, 0.0, -2.005], [-2.005, -4.253, -2.005], [-8.019, -5.671, -2.005], [-6.015, 1.418, -2.005], [-2.005, -2.835, 0.0], [-4.01, -7.088, 0.0], [-6.015, -8.506, 0.0], [-4.01, -1.418, 0.0], [-6.015, 2.835, 0.0], [-8.019, -1.418, 0.0], [-10.024, -2.835, 0.0], [-8.019, 4.253, 0.0], [-6.015, -2.835, 0.0], [-8.019, -7.088, 0.0], [0.0, 0.0, 2.005], [-2.005, -4.253, 2.005], [-4.01, -5.671, 2.005], [-6.015, -9.924, 2.005], [-8.019, -5.671, 2.005], [-6.015, 1.418, 2.005], [-8.019, 0.0, 2.005], [-10.024, -4.253, 2.005], [-4.01, 0.0, 2.005], [-6.015, -4.253, 2.005], [-10.024, -2.835, 4.01], [-8.019, 4.253, 4.01], [-2.005, -2.835, 4.01], [-4.01, -7.088, 4.01], [-6.015, -2.835, 4.01], [-8.019, -7.088, 4.01], [-6.015, 2.835, 4.01], [-8.019, -1.418, 4.01], [-6.015, -8.506, 4.01], [-4.01, -1.418, 4.01], [-8.019, 0.0, 6.015], [-10.024, -4.253, 6.015], [0.0, 0.0, 6.015], [-2.005, -4.253, 6.015], [-4.01, 0.0, 6.015], [-6.015, -4.253, 6.015], [-8.019, -5.671, 6.015], [-6.015, 1.418, 6.015], [-4.01, -5.671, 6.015], [-2.005, 1.418, 6.015], [-7.954, 4.093, 7.908], [-3.974, -1.528, 7.92], [-8.068, -1.422, 8.001], [-4.061, -6.971, 8.091], [-6.05, -2.776, 7.933], [-10.125, -2.76, 7.962], [-8.027, -6.999, 8.186], [-1.968, -2.915, 8.032], [-6.018, -8.442, 8.047], [-5.924, 2.757, 8.088], [-7.866, 5.534, 9.792], [-3.911, -0.181, 9.894], [-1.922, 1.184, 9.854], [-8.092, -0.121, 10.069], [-4.118, -5.46, 10.074], [-8.146, -5.233, 10.046], [-10.276, -4.018, 10.014], [-5.938, 1.189, 10.074], [-6.034, -3.899, 10.07], [-1.958, -4.21, 10.139], [-7.477, 4.27, 11.972], [-5.621, -2.595, 12.209], [-3.6, -1.068, 12.268], [-8.804, -1.41, 12.315], [-4.894, -6.378, 12.321], [-1.537, 1.056, 12.251], [-9.213, 2.467, 12.312], [-11.3, -3.514, 12.457], [-5.355, 1.798, 12.383], [-8.517, -5.385, 12.553], [-5.43, 3.948, 13.29], [-1.491, -1.051, 13.318], [-9.231, -3.413, 13.421], [-5.473, -8.291, 13.426], [-5.558, -0.335, 13.448], [-9.562, 0.493, 13.479], [-5.525, -4.482, 13.51], [-3.278, -3.193, 13.693], [-3.13, -7.154, 13.746], [-3.632, -5.173, 13.775], [-11.256, -5.638, 13.774], [-3.666, 2.888, 13.76], [-3.332, 0.868, 13.781], [-7.644, -0.298, 13.822], [-7.115, -6.513, 13.869], [-7.309, 1.631, 13.864], [-7.186, -2.258, 13.903], [-5.159, 1.886, 14.937], [-9.074, -5.409, 14.942], [-1.123, 1.037, 14.931], [-9.183, 2.655, 14.956], [-5.091, -2.258, 15.016], [-9.126, -1.41, 15.065], [-5.038, -6.314, 15.066], [-0.539, -0.954, 15.171], [-8.542, -7.428, 15.216], [-4.514, -4.195, 15.256], [-4.502, -8.287, 15.241], [-4.565, -0.146, 15.257], [-8.556, 0.68, 15.287], [-8.519, -3.361, 15.316], [-10.689, -3.468, 15.406], [-6.675, 3.843, 15.444], [-2.681, -1.025, 15.447], [-6.694, -4.26, 15.533], [-6.652, -8.36, 15.524], [-2.687, -5.099, 15.572], [-6.656, -0.23, 15.578], [-11.307, -5.48, 16.49], [-3.307, 0.982, 16.53], [-7.269, -6.304, 16.548], [-7.283, 1.841, 16.545], [-3.257, -7.152, 16.583], [-3.265, -3.034, 16.564], [-7.281, -2.238, 16.606], [-5.412, -7.215, 16.882], [-9.437, -2.381, 16.851], [-5.424, -3.169, 16.823], [-1.419, 0.077, 16.752], [-9.431, -6.41, 16.751], [-9.42, 1.721, 16.82], [-5.417, 0.92, 16.838], [-4.869, -9.223, 17.075], [-8.898, -4.368, 17.09], [-4.877, -5.148, 17.122], [-0.858, -1.903, 17.046], [-4.87, 2.954, 17.078], [-8.884, -0.275, 17.134], [-4.873, -1.101, 17.097], [-10.791, -3.402, 18.169], [-6.79, -4.197, 18.169], [-2.773, -5.002, 18.17], [-6.777, 3.919, 18.126], [-6.77, -8.251, 18.156], [-6.771, -0.132, 18.163], [-2.755, -0.948, 18.128], [-2.232, 1.095, 18.38], [-10.264, -5.394, 18.374], [-6.253, -6.191, 18.417], [-2.237, -2.946, 18.404], [-6.245, 1.925, 18.413], [-10.26, -1.333, 18.428], [-6.257, -2.138, 18.435], [-0.356, 0.2, 18.638], [-8.39, -6.286, 18.658], [-4.371, -7.096, 18.7], [-8.388, 1.816, 18.665], [-4.365, 1.02, 18.668], [-8.405, -2.24, 18.704], [-4.39, -3.047, 18.673], [-4.968, -9.126, 19.748], [-8.998, -4.272, 19.756], [-4.979, -5.064, 19.764], [-0.955, -1.817, 19.713], [-4.958, 3.046, 19.742], [-8.983, -0.199, 19.766], [-4.971, -1.006, 19.733], [-3.094, 2.144, 20.023], [-11.124, -4.345, 20.037], [-7.12, -5.171, 20.013], [-3.103, -1.917, 19.979], [-7.106, 2.942, 19.986], [-3.105, -5.967, 20.03], [-7.12, -1.11, 20.012], [-2.567, 0.145, 20.238], [-10.588, -6.344, 20.248], [-6.578, -7.154, 20.277], [-2.576, -3.916, 20.264], [-6.586, 0.952, 20.267], [-10.591, -2.297, 20.286], [-6.6, -3.115, 20.279], [-0.463, 0.301, 21.315], [-8.481, -6.193, 21.349], [-4.471, -7.005, 21.355], [-8.488, 1.904, 21.315], [-4.464, 1.113, 21.304], [-8.493, -2.145, 21.359], [-4.483, -2.954, 21.301], [-3.949, -0.889, 21.561], [-7.959, 3.945, 21.542], [-7.918, -8.156, 21.628], [-3.959, -4.959, 21.613], [-7.972, -0.094, 21.627], [-3.904, -8.98, 21.63], [-7.95, -4.163, 21.6]]}, "structure_relaxed_in_r2scan": {"lattice_angstrom": [[-8.019, 5.671, 0.0], [-4.01, -11.341, 0.0], [0.243, -4.07, 38.47]], "species": ["Ni", "Ni", "Ni", "Ni", "Ni", "Ni", "Ni", "Ni", "Ni", "Ni", "Ni", "Ni", "Ni", "Ni", "B", "B", "B", "B", "B", "B", "B", "Ni", "Ni", "Ni", "Ni", "Ni", "Ni", "Ni", "B", "Ni", "B", "B", "Ni", "B", "B", "Ni", "Ni", "Ni", "Ni", "Ni", "Ni", "Ni", "Ni", "Ni", "Ni", "Ni", "Ni", "Ga", "As", "As", "Ga", "Ga", "As", "As", "Ga", "As", "Ga", "As", "As", "As", "As", "Ga", "Ga", "Ga", "Ga", "As", "Ga", "Ga", "Ga", "Ga", "Ga", "As", "Ga", "As", "As", "As", "As", "Ga", "As", "Ga", "As", "Ga", "As", "Ga", "As", "Ga", "As", "Ga", "As", "Ga", "As", "Ga", "As", "Ga", "As", "Ga", "As", "Ga", "As", "Ga", "As", "Ga", "As", "Ga", "As", "Ga", "As", "Ga", "As", "Ga", "As", "Ga", "As", "Ga", "As", "Ga", "As", "Ga", "As", "Ga", "As", "Ga", "As", "Ga", "As", "Ga", "As", "Ga", "As", "Ga", "As", "Ga", "As", "Ga", "As", "Ga", "As", "Ga", "As", "Ga", "As", "Ga", "As", "Ga", "As", "Ga", "As", "As", "As", "As", "As", "Ga", "Ga", "As", "Ga", "Ga", "Ga", "Ga", "Ga", "As", "Ga", "Ga", "Ga", "As", "As", "As", "As", "As", "Ga", "As", "As", "As", "Ga", "Ga", "Ga", "Ga", "As", "Ni", "Ni", "Ni", "Ni", "Ni", "Ni", "Ni", "Ni", "Ni", "B", "Ni", "B", "Ni", "B", "Ni", "Ni", "Ni", "Ni", "Ni", "Ni", "Ni", "Ni", "Ni", "Ni", "B", "B", "B", "B", "B", "B", "B", "Ni", "Ni", "Ni", "Ni", "Ni", "Ni", "Ni", "Ni", "Ni", "Ni", "Ni", "Ni", "Ni", "Ni", "B", "B", "B", "B", "B", "B", "B", "Ni", "Ni", "Ni", "Ni", "Ni", "Ni", "Ni", "Ni", "Ni", "Ni", "Ni", "Ni", "Ni", "Ni", "B", "B", "B", "B", "B", "B", "B", "Ni", "Ni", "Ni", "Ni", "Ni", "Ni", "Ni", "Ni", "Ni", "Ni", "Ni", "Ni", "Ni", "Ni", "B", "B", "B", "B", "B", "B", "B", "Ni", "Ni", "Ni", "Ni", "Ni", "Ni", "Ni", "Ni", "Ni", "Ni", "Ni", "Ni", "Ni", "Ni", "B", "B", "B", "B", "B", "B", "B"], "cartesian_positions_angstrom": [[-6.329, -9.068, -16.66], [-6.328, 3.082, -16.64], [-10.325, -4.218, -16.636], [-2.313, -1.803, -16.602], [-6.288, -4.998, -16.606], [-6.326, -1.012, -16.585], [-2.277, -5.823, -16.582], [-2.965, -7.86, -15.643], [-2.914, 0.258, -15.636], [-6.938, 1.055, -15.604], [-6.913, -7.029, -15.632], [-6.941, 5.124, -15.599], [-2.898, -3.818, -15.493], [-6.917, -3.024, -15.461], [-9.077, -7.121, -15.34], [-5.07, 0.135, -15.334], [-9.065, -3.08, -15.309], [-5.039, -3.868, -15.287], [-1.063, -0.651, -15.302], [-5.068, -7.925, -15.319], [-9.049, 0.988, -15.248], [-4.538, 2.235, -15.073], [-8.453, -5.068, -15.061], [-4.446, -1.815, -15.026], [-4.503, -9.903, -15.059], [-8.525, 3.056, -15.019], [-4.446, -5.861, -15.024], [-8.447, -1.022, -14.982], [-9.954, -2.084, -13.988], [-6.396, 3.206, -13.831], [-5.906, 1.146, -13.904], [-1.908, 0.38, -13.911], [-6.41, -8.95, -13.926], [-9.888, -6.17, -13.883], [-5.894, -6.994, -13.852], [-10.388, -4.186, -13.854], [-2.311, -1.565, -13.71], [-2.273, -5.711, -13.746], [-6.346, -4.987, -13.767], [-6.272, -0.812, -13.66], [-4.008, 0.344, -13.538], [-8.015, -7.117, -13.527], [-7.956, 1.141, -13.455], [-8.031, 5.245, -13.467], [-4.137, -3.718, -13.409], [-3.961, -7.866, -13.431], [-8.221, -3.001, -13.334], [-2.022, -3.669, -12.395], [-8.438, -5.166, -12.486], [-4.431, -5.834, -12.459], [-4.837, -9.759, -12.339], [-4.658, 2.322, -12.33], [-8.026, 3.426, -12.139], [-8.324, -0.871, -12.327], [-6.168, -3.112, -12.193], [-4.242, -1.529, -12.266], [-10.288, -2.873, -11.832], [-5.863, 1.433, -10.164], [-1.95, 1.228, -10.117], [-2.066, -4.248, -9.982], [-6.102, -4.06, -9.909], [-4.006, -0.171, -10.081], [-7.996, 0.121, -10.02], [-4.143, -5.518, -9.935], [-8.116, -5.403, -9.889], [-10.221, -4.219, -9.802], [-0.01, -0.284, -10.103], [-5.942, 2.75, -8.078], [-6.008, -8.599, -8.111], [-1.986, -2.839, -7.999], [-6.031, -2.733, -7.909], [-7.999, -7.107, -8.097], [-10.078, -2.727, -7.915], [-4.093, -7.073, -8.044], [-8.034, -1.359, -8.035], [-3.977, -1.432, -7.985], [-7.955, 4.152, -7.991], [-4.01, 0.0, -6.015], [-6.015, -4.253, -6.015], [-8.019, -5.671, -6.015], [-6.015, 1.418, -6.015], [-4.01, -11.341, -6.015], [-2.005, -4.253, -6.015], [-4.01, -5.671, -6.015], [-2.005, 1.418, -6.015], [-8.019, 0.0, -6.015], [-10.024, -4.253, -6.015], [-6.015, -8.506, -4.01], [-4.01, -1.418, -4.01], [-6.015, -2.835, -4.01], [-8.019, -7.088, -4.01], [-10.024, -2.835, -4.01], [-8.019, 4.253, -4.01], [-2.005, -2.835, -4.01], [-4.01, -7.088, -4.01], [-6.015, 2.835, -4.01], [-8.019, -1.418, -4.01], [-4.01, -5.671, -2.005], [-2.005, 1.418, -2.005], [-4.01, 0.0, -2.005], [-6.015, -4.253, -2.005], [-8.019, 0.0, -2.005], [-10.024, -4.253, -2.005], [0.0, 0.0, -2.005], [-2.005, -4.253, -2.005], [-8.019, -5.671, -2.005], [-6.015, 1.418, -2.005], [-2.005, -2.835, 0.0], [-4.01, -7.088, 0.0], [-6.015, -8.506, 0.0], [-4.01, -1.418, 0.0], [-6.015, 2.835, 0.0], [-8.019, -1.418, 0.0], [-10.024, -2.835, 0.0], [-8.019, 4.253, 0.0], [-6.015, -2.835, 0.0], [-8.019, -7.088, 0.0], [0.0, 0.0, 2.005], [-2.005, -4.253, 2.005], [-4.01, -5.671, 2.005], [-6.015, -9.924, 2.005], [-8.019, -5.671, 2.005], [-6.015, 1.418, 2.005], [-8.019, 0.0, 2.005], [-10.024, -4.253, 2.005], [-4.01, 0.0, 2.005], [-6.015, -4.253, 2.005], [-10.024, -2.835, 4.01], [-8.019, 4.253, 4.01], [-2.005, -2.835, 4.01], [-4.01, -7.088, 4.01], [-6.015, -2.835, 4.01], [-8.019, -7.088, 4.01], [-6.015, 2.835, 4.01], [-8.019, -1.418, 4.01], [-6.015, -8.506, 4.01], [-4.01, -1.418, 4.01], [-8.019, 0.0, 6.015], [-10.024, -4.253, 6.015], [0.0, 0.0, 6.015], [-2.005, -4.253, 6.015], [-4.01, 0.0, 6.015], [-6.015, -4.253, 6.015], [-8.019, -5.671, 6.015], [-6.015, 1.418, 6.015], [-4.01, -5.671, 6.015], [-2.005, 1.418, 6.015], [-7.956, 4.096, 7.898], [-3.977, -1.527, 7.909], [-8.069, -1.411, 7.998], [-4.063, -6.961, 8.085], [-6.054, -2.777, 7.936], [-10.122, -2.747, 7.959], [-8.03, -6.991, 8.187], [-1.968, -2.916, 8.038], [-6.015, -8.44, 8.06], [-5.926, 2.755, 8.096], [-7.864, 5.519, 9.804], [-3.925, -0.186, 9.891], [-1.924, 1.171, 9.833], [-8.102, -0.132, 10.098], [-4.116, -5.46, 10.095], [-8.154, -5.222, 10.058], [-10.286, -4.008, 10.004], [-5.947, 1.191, 10.077], [-6.038, -3.9, 10.066], [-1.961, -4.201, 10.137], [-7.487, 4.265, 11.968], [-5.598, -2.589, 12.215], [-3.588, -1.06, 12.249], [-8.844, -1.413, 12.324], [-4.931, -6.368, 12.328], [-1.562, 1.069, 12.24], [-9.209, 2.482, 12.313], [-11.304, -3.516, 12.449], [-5.348, 1.79, 12.393], [-8.535, -5.416, 12.537], [-5.451, 3.937, 13.31], [-1.514, -1.039, 13.336], [-9.223, -3.438, 13.424], [-5.456, -8.299, 13.431], [-5.563, -0.338, 13.44], [-9.566, 0.511, 13.484], [-5.517, -4.466, 13.521], [-3.288, -3.193, 13.686], [-3.126, -7.151, 13.715], [-3.632, -5.174, 13.778], [-11.254, -5.618, 13.782], [-3.682, 2.885, 13.768], [-3.329, 0.881, 13.789], [-7.657, -0.298, 13.817], [-7.122, -6.53, 13.843], [-7.306, 1.623, 13.87], [-7.185, -2.256, 13.886], [-5.167, 1.889, 14.945], [-9.061, -5.42, 14.955], [-1.118, 1.041, 14.94], [-9.19, 2.658, 14.959], [-5.094, -2.259, 15.016], [-9.117, -1.408, 15.054], [-5.031, -6.318, 15.057], [-0.545, -0.954, 15.185], [-8.557, -7.429, 15.229], [-4.508, -4.198, 15.28], [-4.504, -8.291, 15.258], [-4.563, -0.156, 15.252], [-8.559, 0.677, 15.303], [-8.517, -3.372, 15.326], [-10.686, -3.47, 15.384], [-6.695, 3.843, 15.446], [-2.682, -1.026, 15.451], [-6.686, -4.264, 15.527], [-6.663, -8.364, 15.51], [-2.68, -5.111, 15.57], [-6.65, -0.244, 15.565], [-11.292, -5.477, 16.497], [-3.304, 0.978, 16.533], [-7.256, -6.316, 16.546], [-7.287, 1.828, 16.534], [-3.249, -7.163, 16.584], [-3.263, -3.044, 16.552], [-7.277, -2.252, 16.596], [-5.397, -7.228, 16.871], [-9.424, -2.391, 16.838], [-5.412, -3.181, 16.829], [-1.401, 0.066, 16.749], [-9.421, -6.42, 16.759], [-9.412, 1.713, 16.826], [-5.41, 0.907, 16.833], [-4.879, -9.23, 17.077], [-8.893, -4.372, 17.089], [-4.871, -5.161, 17.117], [-0.851, -1.914, 17.043], [-4.868, 2.944, 17.077], [-8.878, -0.291, 17.129], [-4.865, -1.112, 17.088], [-10.789, -3.397, 18.164], [-6.785, -4.2, 18.168], [-2.764, -5.0, 18.158], [-6.772, 3.922, 18.121], [-6.771, -8.241, 18.152], [-6.763, -0.13, 18.148], [-2.747, -0.947, 18.12], [-2.238, 1.107, 18.394], [-10.271, -5.383, 18.388], [-6.252, -6.192, 18.418], [-2.236, -2.948, 18.394], [-6.247, 1.922, 18.4], [-10.261, -1.334, 18.433], [-6.253, -2.14, 18.43], [-0.365, 0.196, 18.631], [-8.394, -6.285, 18.648], [-4.374, -7.098, 18.692], [-8.386, 1.817, 18.661], [-4.369, 1.016, 18.663], [-8.4, -2.243, 18.693], [-4.382, -3.049, 18.667], [-4.957, -9.122, 19.74], [-8.987, -4.27, 19.751], [-4.976, -5.067, 19.757], [-0.949, -1.819, 19.711], [-4.951, 3.045, 19.736], [-8.976, -0.202, 19.753], [-4.966, -1.01, 19.724], [-3.079, 2.135, 19.997], [-11.11, -4.35, 20.011], [-7.111, -5.166, 20.015], [-3.096, -1.918, 19.971], [-7.096, 2.94, 19.97], [-3.098, -5.971, 20.016], [-7.112, -1.113, 20.0], [-2.567, 0.14, 20.234], [-10.584, -6.344, 20.242], [-6.58, -7.154, 20.271], [-2.572, -3.92, 20.253], [-6.581, 0.948, 20.252], [-10.588, -2.299, 20.284], [-6.595, -3.117, 20.277], [-0.459, 0.313, 21.304], [-8.484, -6.187, 21.341], [-4.475, -7.001, 21.348], [-8.48, 1.912, 21.308], [-4.461, 1.121, 21.299], [-8.489, -2.141, 21.353], [-4.475, -2.952, 21.293], [-3.948, -0.885, 21.548], [-7.968, 3.961, 21.536], [-7.926, -8.158, 21.61], [-3.952, -4.96, 21.591], [-7.964, -0.093, 21.602], [-3.908, -8.976, 21.615], [-7.95, -4.155, 21.593]]}}, {"contact_face": "(101)", "contact_strains_percent": [1.0, -6.0], "area_angstrom2": 90.9, "formula": "As56B46Ga56Ni96", "electron_barrier_eV": 0.47, "hole_barrier_eV": 0.76, "interface_energy_J_per_m2": 1.19, "rough_electron_barriers_at_the_semiconductors_upper_and_lower_faces_from_the_field_in_its_middle_eV": [0.39, 0.55], "k_mesh": [4, 2, 1], "largest_force_eV_per_angstrom": 0.062, "relaxation_settled": true, "thickest_mixed_layer_angstrom": 0.0, "contact_atoms": 142, "contact_atoms_over_3.6_angstrom_from_the_semiconductors": 88, "structure_from_the_learned_potential": {"lattice_angstrom": [[8.019, 0.0, 0.0], [0.0, 11.341, 0.0], [2.688, -2.881, 41.257]], "species": ["Ni", "Ni", "Ni", "Ni", "Ni", "Ni", "B", "B", "B", "B", "B", "B", "Ni", "Ni", "Ni", "Ni", "Ni", "Ni", "B", "B", "Ni", "Ni", "B", "B", "Ni", "Ni", "Ni", "Ni", "Ni", "Ni", "Ni", "Ni", "Ni", "Ni", "B", "As", "Ga", "Ga", "As", "Ga", "As", "As", "Ga", "Ga", "As", "As", "As", "As", "Ga", "Ga", "Ga", "Ga", "Ga", "Ga", "Ga", "As", "As", "As", "As", "Ga", "As", "Ga", "As", "Ga", "As", "Ga", "As", "Ga", "As", "Ga", "As", "Ga", "As", "Ga", "As", "Ga", "As", "Ga", "As", "Ga", "As", "Ga", "As", "Ga", "As", "Ga", "As", "Ga", "As", "Ga", "As", "Ga", "As", "Ga", "As", "Ga", "As", "Ga", "As", "Ga", "As", "Ga", "As", "Ga", "As", "Ga", "As", "Ga", "As", "Ga", "As", "Ga", "As", "Ga", "As", "As", "As", "As", "As", "Ga", "Ga", "Ga", "Ga", "Ga", "Ga", "As", "Ga", "As", "Ga", "As", "As", "Ga", "Ga", "As", "As", "As", "As", "Ga", "Ga", "As", "Ga", "Ga", "As", "Ga", "Ga", "As", "As", "Ni", "Ni", "Ni", "Ni", "Ni", "Ni", "Ni", "Ni", "Ni", "B", "B", "Ni", "Ni", "Ni", "B", "B", "B", "Ni", "Ni", "Ni", "Ni", "Ni", "Ni", "B", "B", "B", "B", "B", "B", "Ni", "Ni", "Ni", "Ni", "Ni", "Ni", "Ni", "Ni", "Ni", "Ni", "Ni", "Ni", "B", "B", "B", "B", "B", "B", "Ni", "Ni", "Ni", "Ni", "Ni", "Ni", "Ni", "Ni", "Ni", "Ni", "Ni", "Ni", "B", "B", "B", "B", "B", "B", "Ni", "Ni", "Ni", "Ni", "Ni", "Ni", "Ni", "Ni", "Ni", "Ni", "Ni", "Ni", "B", "B", "B", "B", "B", "B", "Ni", "Ni", "Ni", "Ni", "Ni", "Ni", "Ni", "Ni", "Ni", "Ni", "Ni", "Ni", "B", "B", "B", "B", "B", "B", "Ni", "Ni", "Ni", "Ni", "Ni", "Ni"], "cartesian_positions_angstrom": [[1.245, 1.7, -15.911], [5.25, 1.658, -15.865], [7.969, 9.275, -15.751], [6.575, 5.492, -15.731], [3.959, 9.284, -15.711], [2.572, 5.508, -15.714], [1.084, 10.972, -15.491], [2.403, 3.467, -15.484], [6.398, 3.457, -15.458], [5.124, 10.954, -15.443], [7.766, 7.219, -15.379], [3.749, 7.228, -15.363], [3.117, 11.509, -15.354], [0.429, 4.054, -15.252], [4.425, 4.009, -15.214], [5.757, 7.775, -15.176], [7.117, 11.494, -15.223], [1.754, 7.795, -15.158], [1.307, 2.688, -14.183], [5.329, 2.608, -14.153], [7.291, 2.226, -14.109], [3.263, 2.204, -14.023], [6.734, 6.465, -13.954], [2.714, 6.478, -13.92], [4.686, 6.011, -13.819], [1.94, 9.889, -13.829], [0.682, 6.024, -13.81], [5.894, 9.814, -13.82], [1.18, 0.772, -13.693], [5.056, 0.687, -13.637], [7.744, 8.253, -13.551], [3.726, 8.219, -13.505], [6.49, 4.435, -13.481], [2.471, 4.431, -13.478], [3.07, 0.287, -13.387], [7.858, 10.488, -12.69], [5.752, 7.75, -12.366], [1.683, 7.846, -12.356], [4.071, 10.21, -12.278], [5.862, 2.508, -12.056], [4.32, 4.508, -12.067], [0.31, 4.516, -12.062], [1.837, 2.514, -12.031], [7.995, 11.241, -10.196], [2.029, 7.124, -10.024], [6.038, 7.109, -10.014], [6.034, 1.373, -9.969], [2.003, 1.331, -9.969], [4.029, 11.277, -10.008], [4.039, 5.728, -9.942], [0.041, 5.732, -9.935], [1.996, 8.526, -8.014], [6.04, 8.528, -8.01], [1.994, 2.826, -8.003], [6.014, 2.851, -7.992], [0.003, 9.941, -8.078], [3.997, 4.236, -8.016], [8.02, 4.242, -8.012], [4.017, 9.901, -8.007], [0.0, 0.0, -6.015], [6.015, 7.088, -6.015], [0.0, 5.671, -6.015], [6.015, 1.418, -6.015], [4.01, 0.0, -6.015], [2.005, 7.088, -6.015], [4.01, 5.671, -6.015], [2.005, 1.418, -6.015], [2.005, 2.835, -4.01], [0.0, 9.924, -4.01], [2.005, 8.506, -4.01], [0.0, 4.253, -4.01], [6.015, 2.835, -4.01], [4.01, 9.924, -4.01], [6.015, 8.506, -4.01], [4.01, 4.253, -4.01], [4.01, 5.671, -2.005], [2.005, 1.418, -2.005], [4.01, 11.341, -2.005], [2.005, 7.088, -2.005], [8.019, 5.671, -2.005], [6.015, 1.418, -2.005], [8.019, 11.341, -2.005], [6.015, 7.088, -2.005], [6.015, 8.506, 0.0], [4.01, 4.253, 0.0], [6.015, 2.835, 0.0], [4.01, 9.924, 0.0], [2.005, 8.506, 0.0], [0.0, 4.253, 0.0], [2.005, 2.835, 0.0], [0.0, 9.924, 0.0], [0.0, 0.0, 2.005], [6.015, 7.088, 2.005], [0.0, 5.671, 2.005], [6.015, 1.418, 2.005], [4.01, 0.0, 2.005], [2.005, 7.088, 2.005], [4.01, 5.671, 2.005], [2.005, 1.418, 2.005], [2.005, 2.835, 4.01], [0.0, 9.924, 4.01], [2.005, 8.506, 4.01], [0.0, 4.253, 4.01], [6.015, 2.835, 4.01], [4.01, 9.924, 4.01], [6.015, 8.506, 4.01], [4.01, 4.253, 4.01], [4.01, 5.671, 6.015], [2.005, 1.418, 6.015], [4.01, 0.0, 6.015], [2.005, 7.088, 6.015], [0.0, 5.671, 6.015], [6.015, 1.418, 6.015], [0.0, 0.0, 6.015], [6.015, 7.088, 6.015], [4.015, 9.881, 7.996], [0.009, 9.881, 8.004], [8.007, 4.284, 8.051], [3.999, 4.287, 8.056], [1.994, 2.867, 7.981], [6.002, 2.862, 8.002], [6.021, 8.481, 8.033], [2.012, 8.473, 8.041], [4.005, 11.314, 9.953], [7.998, 11.32, 9.958], [2.006, 1.352, 9.904], [0.008, 5.72, 10.06], [6.012, 1.361, 9.947], [4.033, 5.714, 10.074], [6.015, 7.123, 10.115], [2.003, 7.115, 10.13], [2.053, 2.88, 11.746], [6.073, 2.713, 11.941], [3.92, 10.006, 12.02], [0.036, 4.19, 11.999], [4.112, 4.173, 12.012], [7.916, 10.025, 12.04], [5.926, 8.614, 12.076], [1.91, 8.627, 12.084], [2.034, 1.685, 13.972], [3.573, 11.078, 14.212], [7.524, 11.056, 14.244], [6.162, 1.792, 14.289], [0.591, 4.319, 14.377], [4.617, 4.284, 14.415], [1.965, 7.778, 14.481], [5.977, 7.78, 14.488], [2.591, 3.584, 15.525], [1.395, 11.199, 15.558], [3.92, 7.356, 15.587], [6.631, 3.668, 15.575], [5.419, 11.205, 15.578], [7.933, 7.346, 15.593], [0.389, 2.036, 15.62], [1.736, 5.828, 15.875], [5.736, 5.856, 15.89], [5.075, 9.18, 15.899], [1.064, 9.161, 15.899], [3.094, 9.572, 15.98], [4.482, 2.042, 15.97], [7.113, 9.569, 16.013], [3.672, 5.384, 16.037], [7.68, 5.381, 16.051], [2.423, 1.665, 16.096], [0.642, 4.019, 17.206], [4.654, 4.075, 17.229], [3.329, 0.294, 17.229], [7.362, 0.333, 17.213], [1.977, 7.817, 17.282], [5.986, 7.824, 17.291], [1.306, 0.912, 17.369], [2.648, 4.631, 17.41], [5.362, 0.853, 17.413], [6.664, 4.608, 17.441], [4.026, 8.394, 17.432], [0.022, 8.383, 17.444], [1.149, 10.128, 17.72], [5.159, 10.131, 17.727], [6.482, 2.552, 17.727], [3.817, 6.348, 17.817], [7.833, 6.338, 17.819], [2.515, 2.604, 17.816], [4.456, 2.009, 18.888], [5.764, 5.782, 18.909], [7.111, 9.567, 18.872], [0.416, 2.014, 18.86], [1.756, 5.77, 18.907], [3.096, 9.572, 18.87], [4.217, 11.317, 19.151], [5.586, 3.749, 19.12], [6.877, 7.534, 19.19], [0.212, 11.326, 19.109], [1.535, 3.761, 19.174], [2.866, 7.532, 19.19], [6.26, 0.473, 19.362], [7.594, 4.256, 19.394], [0.896, 8.028, 19.415], [2.234, 0.476, 19.377], [3.595, 4.249, 19.41], [4.9, 8.032, 19.416], [6.42, 2.495, 20.545], [7.759, 6.268, 20.576], [1.074, 10.066, 20.53], [2.405, 2.494, 20.547], [3.747, 6.269, 20.576], [5.093, 10.066, 20.534], [7.111, 10.561, 20.777], [0.417, 2.998, 20.795], [1.768, 6.767, 20.8], [3.099, 10.564, 20.765], [4.428, 2.991, 20.804], [5.78, 6.764, 20.794], [0.232, 0.963, 21.028], [1.56, 4.732, 21.074], [2.897, 8.523, 21.047], [4.239, 0.96, 21.043], [5.568, 4.726, 21.061], [6.917, 8.522, 21.051], [6.208, 0.447, 22.177], [7.527, 4.205, 22.225], [0.856, 7.98, 22.203], [2.187, 0.438, 22.187], [3.521, 4.208, 22.222], [4.857, 7.975, 22.181], [5.998, 9.74, 22.44], [7.338, 2.18, 22.452], [0.644, 5.936, 22.49], [1.984, 9.736, 22.445], [3.324, 2.183, 22.453], [4.657, 5.932, 22.485], [8.037, 10.24, 22.685], [1.34, 2.675, 22.707], [2.666, 6.43, 22.72], [4.007, 10.231, 22.675], [5.358, 2.682, 22.708], [6.671, 6.423, 22.716], [0.153, 0.927, 23.855], [1.487, 4.682, 23.902], [2.85, 8.461, 23.848], [4.172, 0.925, 23.83], [5.499, 4.686, 23.915], [6.881, 8.461, 23.799], [0.897, 8.934, 24.093], [2.181, 1.42, 24.103], [3.52, 5.189, 24.152], [4.905, 8.959, 24.016], [6.183, 1.42, 24.125], [7.518, 5.19, 24.162], [1.975, 10.73, 24.336], [3.318, 3.164, 24.386], [4.691, 6.932, 24.368], [6.013, 10.732, 24.315], [7.317, 3.16, 24.392], [0.669, 6.917, 24.383]]}, "structure_relaxed_in_r2scan": {"lattice_angstrom": [[8.019, 0.0, 0.0], [0.0, 11.341, 0.0], [2.727, -2.847, 41.224]], "species": ["Ni", "Ni", "Ni", "Ni", "Ni", "Ni", "B", "B", "B", "B", "B", "B", "Ni", "Ni", "Ni", "Ni", "Ni", "Ni", "B", "B", "Ni", "Ni", "B", "B", "Ni", "Ni", "Ni", "Ni", "Ni", "Ni", "Ni", "Ni", "Ni", "Ni", "B", "As", "Ga", "Ga", "As", "Ga", "As", "As", "Ga", "Ga", "As", "As", "As", "As", "Ga", "Ga", "Ga", "Ga", "Ga", "Ga", "Ga", "As", "As", "As", "As", "Ga", "As", "Ga", "As", "Ga", "As", "Ga", "As", "Ga", "As", "Ga", "As", "Ga", "As", "Ga", "As", "Ga", "As", "Ga", "As", "Ga", "As", "Ga", "As", "Ga", "As", "Ga", "As", "Ga", "As", "Ga", "As", "Ga", "As", "Ga", "As", "Ga", "As", "Ga", "As", "Ga", "As", "Ga", "As", "Ga", "As", "Ga", "As", "Ga", "As", "Ga", "As", "Ga", "As", "Ga", "As", "As", "As", "As", "As", "Ga", "Ga", "Ga", "Ga", "Ga", "Ga", "As", "Ga", "As", "Ga", "As", "As", "Ga", "Ga", "As", "As", "As", "As", "Ga", "Ga", "As", "Ga", "Ga", "As", "Ga", "Ga", "As", "As", "Ni", "Ni", "Ni", "Ni", "Ni", "Ni", "Ni", "Ni", "Ni", "B", "B", "Ni", "Ni", "Ni", "B", "B", "B", "Ni", "Ni", "Ni", "Ni", "Ni", "Ni", "B", "B", "B", "B", "B", "B", "Ni", "Ni", "Ni", "Ni", "Ni", "Ni", "Ni", "Ni", "Ni", "Ni", "Ni", "Ni", "B", "B", "B", "B", "B", "B", "Ni", "Ni", "Ni", "Ni", "Ni", "Ni", "Ni", "Ni", "Ni", "Ni", "Ni", "Ni", "B", "B", "B", "B", "B", "B", "Ni", "Ni", "Ni", "Ni", "Ni", "Ni", "Ni", "Ni", "Ni", "Ni", "Ni", "Ni", "B", "B", "B", "B", "B", "B", "Ni", "Ni", "Ni", "Ni", "Ni", "Ni", "Ni", "Ni", "Ni", "Ni", "Ni", "Ni", "B", "B", "B", "B", "B", "B", "Ni", "Ni", "Ni", "Ni", "Ni", "Ni"], "cartesian_positions_angstrom": [[1.237, 1.679, -15.89], [5.245, 1.637, -15.853], [7.947, 9.261, -15.749], [6.572, 5.483, -15.733], [3.942, 9.271, -15.7], [2.57, 5.498, -15.718], [1.076, 10.963, -15.471], [2.406, 3.46, -15.487], [6.405, 3.449, -15.462], [5.114, 10.946, -15.435], [7.759, 7.208, -15.398], [3.743, 7.221, -15.388], [3.113, 11.507, -15.332], [0.435, 4.054, -15.247], [4.434, 4.011, -15.215], [5.76, 7.784, -15.173], [7.126, 11.481, -15.198], [1.754, 7.806, -15.16], [1.319, 2.688, -14.182], [5.345, 2.615, -14.158], [7.308, 2.228, -14.072], [3.267, 2.215, -14.007], [6.728, 6.466, -13.969], [2.707, 6.478, -13.94], [4.674, 6.013, -13.82], [1.947, 9.902, -13.783], [0.667, 6.027, -13.808], [5.884, 9.822, -13.798], [1.181, 0.765, -13.667], [5.046, 0.698, -13.629], [7.75, 8.258, -13.554], [3.731, 8.223, -13.513], [6.499, 4.453, -13.476], [2.484, 4.458, -13.475], [3.08, 0.296, -13.364], [7.852, 10.471, -12.669], [5.755, 7.743, -12.372], [1.689, 7.832, -12.368], [4.076, 10.198, -12.275], [5.811, 2.492, -12.054], [4.33, 4.505, -12.058], [0.324, 4.503, -12.06], [1.81, 2.502, -12.032], [7.993, 11.242, -10.217], [2.034, 7.145, -10.018], [6.047, 7.128, -10.005], [6.034, 1.372, -9.952], [2.005, 1.328, -9.958], [4.034, 11.268, -10.018], [4.049, 5.735, -9.958], [0.049, 5.733, -9.953], [1.999, 8.538, -8.014], [6.047, 8.538, -8.01], [1.99, 2.828, -8.009], [6.006, 2.855, -7.997], [0.009, 9.955, -8.07], [3.992, 4.246, -8.012], [8.016, 4.248, -8.01], [4.023, 9.908, -7.995], [0.0, 0.0, -6.015], [6.015, 7.088, -6.015], [0.0, 5.671, -6.015], [6.015, 1.418, -6.015], [4.01, 0.0, -6.015], [2.005, 7.088, -6.015], [4.01, 5.671, -6.015], [2.005, 1.418, -6.015], [2.005, 2.835, -4.01], [0.0, 9.924, -4.01], [2.005, 8.506, -4.01], [0.0, 4.253, -4.01], [6.015, 2.835, -4.01], [4.01, 9.924, -4.01], [6.015, 8.506, -4.01], [4.01, 4.253, -4.01], [4.01, 5.671, -2.005], [2.005, 1.418, -2.005], [4.01, 11.341, -2.005], [2.005, 7.088, -2.005], [8.019, 5.671, -2.005], [6.015, 1.418, -2.005], [8.019, 11.341, -2.005], [6.015, 7.088, -2.005], [6.015, 8.506, 0.0], [4.01, 4.253, 0.0], [6.015, 2.835, 0.0], [4.01, 9.924, 0.0], [2.005, 8.506, 0.0], [0.0, 4.253, 0.0], [2.005, 2.835, 0.0], [0.0, 9.924, 0.0], [0.0, 0.0, 2.005], [6.015, 7.088, 2.005], [0.0, 5.671, 2.005], [6.015, 1.418, 2.005], [4.01, 0.0, 2.005], [2.005, 7.088, 2.005], [4.01, 5.671, 2.005], [2.005, 1.418, 2.005], [2.005, 2.835, 4.01], [0.0, 9.924, 4.01], [2.005, 8.506, 4.01], [0.0, 4.253, 4.01], [6.015, 2.835, 4.01], [4.01, 9.924, 4.01], [6.015, 8.506, 4.01], [4.01, 4.253, 4.01], [4.01, 5.671, 6.015], [2.005, 1.418, 6.015], [4.01, 0.0, 6.015], [2.005, 7.088, 6.015], [0.0, 5.671, 6.015], [6.015, 1.418, 6.015], [0.0, 0.0, 6.015], [6.015, 7.088, 6.015], [4.009, 9.885, 7.994], [0.004, 9.883, 7.997], [8.001, 4.29, 8.049], [3.994, 4.29, 8.052], [1.988, 2.871, 7.984], [5.998, 2.864, 8.005], [6.014, 8.484, 8.037], [2.007, 8.473, 8.048], [3.996, 11.318, 9.963], [7.99, 11.32, 9.964], [1.992, 1.355, 9.893], [-0.006, 5.721, 10.076], [6.003, 1.365, 9.936], [4.026, 5.709, 10.091], [6.004, 7.13, 10.108], [1.997, 7.115, 10.125], [2.013, 2.885, 11.74], [6.048, 2.714, 11.941], [3.914, 10.015, 12.022], [0.004, 4.21, 12.003], [4.082, 4.179, 12.013], [7.915, 10.032, 12.039], [5.924, 8.611, 12.086], [1.908, 8.62, 12.092], [2.064, 1.727, 13.955], [3.532, 11.107, 14.222], [7.52, 11.079, 14.254], [6.161, 1.792, 14.274], [0.583, 4.297, 14.402], [4.597, 4.28, 14.438], [1.955, 7.772, 14.485], [5.967, 7.772, 14.489], [2.584, 3.558, 15.538], [1.367, 11.163, 15.598], [3.922, 7.342, 15.587], [6.625, 3.643, 15.586], [5.389, 11.163, 15.582], [7.931, 7.332, 15.593], [0.396, 2.013, 15.571], [1.742, 5.812, 15.848], [5.742, 5.838, 15.865], [5.055, 9.149, 15.936], [1.044, 9.14, 15.935], [3.075, 9.538, 15.938], [4.445, 1.998, 15.927], [7.088, 9.539, 15.971], [3.667, 5.369, 16.071], [7.676, 5.363, 16.08], [2.373, 1.638, 16.125], [0.634, 4.007, 17.218], [4.653, 4.047, 17.235], [3.298, 0.264, 17.22], [7.332, 0.303, 17.196], [1.972, 7.803, 17.277], [5.981, 7.807, 17.283], [1.286, 0.876, 17.416], [2.651, 4.618, 17.448], [5.347, 0.846, 17.42], [6.664, 4.593, 17.472], [4.012, 8.391, 17.46], [0.01, 8.384, 17.465], [1.145, 10.119, 17.751], [5.153, 10.13, 17.741], [6.487, 2.54, 17.747], [3.819, 6.346, 17.821], [7.831, 6.339, 17.826], [2.507, 2.591, 17.825], [4.45, 2.001, 18.886], [5.757, 5.78, 18.904], [7.091, 9.558, 18.874], [0.41, 2.008, 18.874], [1.75, 5.775, 18.901], [3.085, 9.564, 18.88], [4.215, 11.322, 19.146], [5.583, 3.751, 19.131], [6.871, 7.533, 19.2], [0.204, 11.326, 19.117], [1.539, 3.768, 19.18], [2.862, 7.535, 19.199], [6.262, 0.472, 19.359], [7.602, 4.258, 19.404], [0.895, 8.034, 19.412], [2.239, 0.479, 19.38], [3.598, 4.254, 19.41], [4.903, 8.036, 19.412], [6.422, 2.486, 20.534], [7.76, 6.265, 20.565], [1.073, 10.061, 20.524], [2.408, 2.491, 20.539], [3.748, 6.265, 20.567], [5.09, 10.06, 20.522], [7.118, 10.559, 20.776], [0.428, 2.995, 20.8], [1.772, 6.769, 20.8], [3.104, 10.559, 20.769], [4.44, 2.993, 20.801], [5.784, 6.766, 20.794], [0.241, 0.965, 21.036], [1.574, 4.737, 21.07], [2.911, 8.522, 21.056], [4.247, 0.964, 21.04], [5.587, 4.731, 21.06], [6.932, 8.524, 21.056], [6.207, 0.45, 22.164], [7.537, 4.215, 22.209], [0.865, 7.985, 22.197], [2.193, 0.443, 22.172], [3.529, 4.221, 22.204], [4.868, 7.98, 22.176], [6.01, 9.751, 22.424], [7.35, 2.191, 22.443], [0.662, 5.952, 22.472], [1.997, 9.748, 22.435], [3.338, 2.197, 22.438], [4.673, 5.949, 22.468], [8.051, 10.251, 22.677], [1.361, 2.692, 22.698], [2.687, 6.45, 22.719], [4.028, 10.249, 22.663], [5.375, 2.697, 22.697], [6.696, 6.442, 22.712], [0.177, 0.928, 23.834], [1.508, 4.693, 23.879], [2.873, 8.481, 23.837], [4.196, 0.934, 23.813], [5.522, 4.695, 23.884], [6.895, 8.477, 23.791], [0.925, 8.947, 24.076], [2.218, 1.431, 24.074], [3.551, 5.205, 24.122], [4.928, 8.97, 24.0], [6.221, 1.434, 24.091], [7.544, 5.203, 24.14], [2.014, 10.748, 24.329], [3.356, 3.182, 24.366], [4.718, 6.948, 24.361], [6.042, 10.746, 24.308], [7.359, 3.177, 24.373], [0.689, 6.936, 24.37]]}}], "notes_on_the_results": {"notes": ["the search could add or remove atoms at the chemical potentials given, as if from a reservoir, and the interface energy includes what that gained; had the two crystals been their only source, with pure elements left over, the same cells would give 1.40 J/m², or less if those elements reacted in turn", "the calculated gap is 0.2 to 0.4 eV narrower than the measured one"]}, "run_times": ["structure search with the learned potential PET-MAD, 3 runs (242 to 292 atoms): 1,408 to 2,046 s each on 16 vCPUs (AMD EPYC).", "r²SCAN relaxation in our DFT code, 2 runs (254 to 292 atoms): 343 to 616 s each on 60 vCPUs (AMD EPYC).", "r²SCAN single point in our DFT code (292 atoms): 1,402 s on 60 vCPUs (AMD EPYC).", "r²SCAN single point in our DFT code (254 atoms): 203 s on 60 vCPUs (AMD EPYC)."]}